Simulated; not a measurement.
{"formula": "La2Pd3Sn5", "space_group": "Ibam", "property": "plasma frequency and Fermi velocity", "method": {"name": "r²SCAN", "program": "The DFT code and BoltzTraP2 26.3.1", "known_error": "In our tests on 28 metals, its plasma frequencies missed the measured ones by 13% in the median and were mostly too high, most of all in the magnets Fe and FeSn, at 1.7 and 2.6 times the measured."}, "notes": ["BoltzTraP2 interpolated the bands from 1408 irreducible k-points. The sums over the Fermi surface are at 300 K, without spin–orbit coupling. The plasma frequency is Drude's, unscreened. All electrons are taken to have one mean free path λ, which isn't calculated. Correlations that make electrons heavier are left out."], "values": {"plasma_frequency_eV": 3.01, "rms_fermi_velocity_1e5_m_per_s": 4.97, "resistivity_times_mean_free_path_1e-16_ohm_m2": 29.1, "lowest_plasma_frequency_eV": 2.33, "highest_plasma_frequency_eV": 3.43, "resistivity_times_mean_free_path_along_best_axis_1e-16_ohm_m2": 22.7, "resistivity_times_mean_free_path_along_worst_axis_1e-16_ohm_m2": 44.7}, "structure": {"cell": {"a": 10.964, "b": 12.961, "c": 6.638}, "sites": [["La", "8j", 0.2323, 0.3625, 0], ["Pd", "4a", 0, 0, 0.25], ["Pd", "8j", 0.1079, 0.638, 0], ["Sn", "4b", 0.5, 0, 0.25], ["Sn", "8g", 0, 0.2286, 0.25], ["Sn", "8j", 0.1603, 0.0954, 0]], "relaxed_in": "r²SCAN", "starting_structure": "a calculated one from the Alexandria database"}, "ground_state": {"method": "r²SCAN", "program": "dft", "energy_above_hull_meV_per_atom": 0, "magnetic_order": "none"}, "notes_on_the_results": {"notes": ["The plasma frequency is 3.43 eV along b, 3.16 along c and 2.33 along a, with a root mean square of 3.01. On their own k-mesh, these sums have 0.33 states per eV and atom at the Fermi level.", "The resistivity times λ is 22.7 × 10⁻¹⁶ Ω m² along b, 27.4 along c and 44.7 along a, with a harmonic mean of 29.1."]}, "run_times": {"this_property": ["r²SCAN single point with band energies, 10 runs (20 atoms, 96 k-points): from 29 s (bands at 192 k-points) to 3.5 min (bands at 320 k-points) on 16 vCPUs, summing to 18 min.", "BoltzTraP2, band interpolation and Boltzmann transport, 5 runs (20 atoms, 6 bands): from 2 s (38 irreducible k-points) to 11 s (1,408 irreducible k-points) on 4 vCPUs (Intel Xeon), summing to 24 s.", "Together these used 4.9 vCPU-hours."]}}